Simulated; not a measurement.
{"formula": "RbGa7", "space_group": "R-3m", "property": "orbital make-up of the electronic states", "method": {"name": "r²SCAN, with Löwdin's projections of the states", "program": "our DFT code", "known_error": "In our tests on 61 crystals, our DFT code and VASP agreed within 0.05 eV on a centre and 1 point on a share nine times in ten, but another choice of orbitals often changes a share by 10 to 60% of itself, and typically moves a centre by 0.1 eV, or by 0.3 for an early metal's d and 0.7 for a metal's p."}, "notes": ["Our DFT code projects the states on free atoms' orbitals, made orthogonal by Löwdin's method, and our own script averages over energy, so counts and shares are approximate.", "A shell's centre is the mean energy of the middle 80% of its filled states, over all its element's atoms, and its marks are the means around their 10% and 90% points. Its count includes its share of the bonds, so a formally empty shell has one too.", "Energies are from the Fermi level, and states are counted down to −17 eV. A shell may have gaps between its marks, so its centre is a mean and needn't be a level. Weight in a distant band can pull a mark far out, and the centre too.", "Densities of states are of both spins, and are converged to about 5%, except beside narrow peaks and in dips. Those at the Fermi level are averaged over about 0.1 eV, so beside a steep edge they take in its tail.", "The empty d shell of Rb isn't projected on, though those of Ca, Sr and Ba are. So the other atoms' figures take in part of that weight, and can read up to about a fifth higher than they would beside one of those three.", "The rest of the states lies in shells that aren't named, such as most elements' outer s, or in no orbital, as between the atoms. Most metals' empty p shells aren't projected on, so their neighbours' counts and shares take in part of that weight.", "These states are calculated without spin–orbit coupling, which would split Rb 4p."], "values": {"filled_shells": {"Rb 4p": {"electrons_per_atom": 6.0, "centre_eV": -12.87, "lower_mark_eV": -13.0, "upper_mark_eV": -12.7}, "Ga 4s": {"electrons_per_atom": 1.1, "centre_eV": -6.74, "lower_mark_eV": -10.6, "upper_mark_eV": -2.7}, "Ga 4p": {"electrons_per_atom": 2.1, "centre_eV": -3.92, "lower_mark_eV": -9.2, "upper_mark_eV": -1.2}}, "states_at_the_fermi_level_per_eV_per_atom": 0.2, "mean_states_per_eV_per_atom_in_ranges_from_the_fermi_level": {"−1.5 to 0 eV": 0.23, "−0.3 to 0 eV": 0.064, "0 to 0.3 eV": 0.31, "0 to 1.5 eV": 0.38}, "shares_at_the_fermi_level_percent": {"Ga 4p": 55, "Ga 4s": 40, "the rest": 5}, "states_at_the_fermi_level_per_eV_per_atom_of_its_element": {"Ga 4s": 0.092, "Ga 4p": 0.12}}, "structure": {"cell": {"a": 6.628, "c": 28.36}, "sites": [["Rb", "6c", 0, 0, 0.1952], ["Ga", "6c", 0, 0, 0.4554], ["Ga", "18h", 0.1329, 0.8671, 0.6851], ["Ga", "18h", 0.1392, 0.8608, 0.0767]], "relaxed_in": "r²SCAN", "starting_structure": "a measured one from the Crystallography Open Database"}, "ground_state": {"method": "r²SCAN", "program": "our DFT code", "energy_above_hull_meV_per_atom": 0, "magnetic_order": "none"}, "notes_on_the_results": {"notes": ["Within 1.5 eV of the Fermi level the density of states, per eV and atom and averaged over about 0.1 eV, is highest (0.56) at −1.40 eV. It stays above half of that from −2.98 to −0.88 eV, which reaches beyond those 1.5 eV. Within 1.5 eV of the Fermi level it is lowest (0.020) at −0.30 eV."]}, "run_times": {"this_property": ["Our DFT code, r²SCAN single point with density of states (16 atoms, 7×7×7 k-mesh, 12×12×12 k-mesh for the density of states): 56 s on 16 vCPUs (AMD EPYC)."]}}